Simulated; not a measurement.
{"formula": "TlAgS", "space_group": "Pnma", "property": "band gap", "method": {"name": "HSE06, without phonons or spin–orbit coupling, but for the values that name the coupling", "program": "dft", "known_error": "In our tests on 80 compounds of Cu or Ag, HSE06 missed the measured gap by 0.35 eV on average, and was usually too narrow."}, "notes": ["HSE06's band edges were sought on its k-mesh, at points where the ground state's bands lie at or near their edges, and where its own levels pointed to a narrower gap. So a place that symmetry doesn't fix is usually taken from those bands, and is only rough.", "The change that spin–orbit coupling makes to the gap is from HSE06 made self-consistent with it.", "Coordinates of k are in the reciprocal axes of the conventional cell."], "caution": "The crystal's structure or ground state is in some doubt; see the notes after the results.", "values": {"band_gap_eV": 1.07, "gap_type": "direct", "valence_top_at": "near k = (0.09, 0, 0)", "conduction_bottom_at": "near k = (0.09, 0, 0)", "least_direct_gap_eV": 1.07, "band_gap_with_spin_orbit_eV": 0.98, "least_direct_gap_with_spin_orbit_eV": 0.98}, "structure": {"cell": {"a": 9.235, "b": 4.4, "c": 7.181}, "sites": [["Tl", "4c", -0.0011, 0.25, 0.2279], ["Ag", "4c", 0.2349, 0.25, 0.5721], ["S", "4c", 0.3053, 0.25, 0.9105]], "relaxed_in": "r²SCAN", "starting_structure": "a calculated one from the Materials Project"}, "ground_state": {"method": "r²SCAN", "program": "dft", "energy_above_hull_meV_per_atom": 13, "band_gap_eV": 0.65, "band_gap_with_spin_orbit_eV": 0.56, "magnetic_order": "none"}, "notes_on_the_results": {"notes": ["The remaining notes are on the crystal's structure and ground state.", "The crystal's relaxation moved far from the starting structure."]}, "run_times": {"this_property": ["HSE06 single point with band energies, 2 runs (12 atoms): 16 s (18 k-points, bands at 1 k-point) and 36 s (72 k-points, bands at 4 k-points) on 16 vCPUs (AMD EPYC).", "HSE06 single point (12 atoms, 72 k-points): 2.0 min on 16 vCPUs (AMD EPYC).", "HSE06+SOC single point with band energies (12 atoms, 18 k-points, bands at 1 k-point): 72 s on 32 vCPUs (AMD EPYC).", "Together these used 84 vCPU-minutes."]}}